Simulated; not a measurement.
{"formula": "Ga2SbOCl7", "space_group": "P2_1/m", "property": "Bader charges", "method": {"name": "r²SCAN+rVV10, with Bader's analysis of the density", "program": "our DFT code", "known_error": "In our tests on over 100 crystals, our DFT code's and VASP's mean charges of an element differed by 0.01 e in the median, and by about 0.3 e at most, in perchlorates, where our DFT code's match a calculation with all the electrons."}, "notes": ["Sites are numbered by element in the order of the structure's list, and are given only where an element's atoms differ by 0.05 e or more.", "A Bader charge is not an oxidation state: in a salt it's usually smaller, and in an alloy it also counts how the atoms share the space.", "Our own script averages the atoms' charges, and gives any maximum of the density on a bond between two like atoms of a non-metal or metalloid to those atoms.", "The values leave out spin–orbit coupling.", "The remaining notes are on the crystal's structure and ground state.", "In a crystal of molecules, the gap in r²SCAN+rVV10 was typically 35 to 45% narrower than by G₀W₀ in our tests."], "structure": {"cell": {"a": 6.653, "b": 14.335, "c": 6.856, "beta": 117.08}, "sites": [["Ga", "4f", 0.1723, 0.1304, 0.0055], ["Sb", "2e", 0.3099, 0.25, 0.6731], ["O", "2e", 0.2153, 0.25, 0.9181], ["Cl", "2e", 0.9391, 0.25, 0.3964], ["Cl", "4f", 0.1758, 0.6077, 0.0791], ["Cl", "4f", 0.264, 0.0673, 0.7581], ["Cl", "4f", 0.4159, 0.1145, 0.3425]], "relaxed_in": "r²SCAN+rVV10", "starting_structure": "a calculated one from the Materials Cloud three-dimensional crystals database, as copied in the data set Massive Atomic Diversity"}, "values": {"mean_charges_e": {"Ga": 1.73, "Sb": 1.79, "O": -1.3, "Cl": -0.56}, "charges_of_unlike_sites_e": {"Cl1": -0.53, "Cl2": -0.59, "Cl3": -0.55, "Cl4": -0.57}, "mean_basin_volumes_Å3": {"Ga": 10.3, "Sb": 21.7, "O": 15.0, "Cl": 32.3}}, "ground_state": {"method": "r²SCAN+rVV10", "program": "our DFT code", "energy_above_hull_meV_per_atom": 2, "magnetic_order": "none"}, "notes_on_the_results": {"notes": ["The basins leave out 3% of the cell, where the density is under 0.001 electrons per bohr³."]}, "run_times": {"this_property": ["Our DFT code, r²SCAN+rVV10 single point with Bader charges (22 atoms, 80 k-points): 25 s on 16 vCPUs (AMD EPYC)."]}}